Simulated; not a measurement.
{"formula": "ZrTaRh2", "space_group": "Amm2", "property": "relaxed structure and formation energy", "method": {"name": "r²SCAN", "program": "dft", "known_error": "On alloys and other crystals with few anions or none in our tests, it missed measured formation enthalpies by 0.05 eV per atom and volumes by 1.5% on average. Its competing phases and elements may have used any of our builds. Put on one zero, their energies agreed within 0.13 meV per atom in nine of ten, but about one magnetic run in fifty ended in another state."}, "notes": ["A learned potential took the relaxation's first steps, and DFT finished it. No distortion of lower symmetry was looked for, except any that an order of spins or orbitals brings, so the crystal may be unstable against one.", "The values with spin–orbit coupling rest on a further run, with no atom moved. All the others leave it out.", "The hull is built from a list of measured and predicted phases of these elements, in the same method. Most of those were relaxed by a learned potential and then loosely by DFT, which in a few left the potential's cell as it was.", "In our tests the cohesive energies of 22 transition metals missed by 0.4 eV per atom on average, and a compound carries its elements' errors in proportion.", "The states at the Fermi level are averaged over about 0.1 eV.", "A label such as Rh1 counts that element's sites, in the structure's order.", "The formation energy is relative to ω-Zr (lower in r²SCAN than its usual form), bcc Ta and fcc Rh.", "Our list of phases has no other structure of this formula, so none was compared."], "structure": {"cell": {"a": 4.33, "b": 3.107, "c": 10.119}, "sites": [["Zr", "2a", 0, 0, 0], ["Ta", "2b", 0.5, 0, 0.2856], ["Rh", "2a", 0, 0, 0.7388], ["Rh", "2b", 0.5, 0, 0.5524]], "relaxed_in": "r²SCAN", "before_relaxation": {"source": "a calculated one from the Alexandria database", "space_group": "Amm2", "cell": {"a": 4.394, "b": 3.113, "c": 10.152}, "sites": [["Zr", "2a", 0, 0, 0], ["Ta", "2b", 0.5, 0, 0.2863], ["Rh", "2a", 0, 0, 0.7386], ["Rh", "2b", 0.5, 0, 0.5534]]}}, "values": {"formation_energy_eV_per_atom": -0.651, "energy_above_hull_meV_per_atom": 61, "cohesive_energy_eV_per_atom": 6.78, "band_gap_eV": 0.0, "states_at_fermi_level_per_eV_per_atom": 0.7, "unenhanced_sommerfeld_coefficient_mJ_per_K2_per_mol_of_atoms": 1.66, "density_g_per_cm3": 11.66, "volume_Å3_per_atom": 17.02, "magnetic_order": "none", "formation_energy_with_spin_orbit_eV_per_atom": -0.654, "band_gap_with_spin_orbit_eV": 0.0, "states_at_fermi_level_with_spin_orbit_per_eV_per_atom": 0.69, "dimensions_of_bonding": 3, "is_polar": true, "nearest_neighbours_Å": {"Zr–Rh": 2.64, "Ta–Rh": 2.7}, "neighbours": {"Zr": "7 Rh (1 at 2.64, 4 at 2.72 and 2 at 2.87 Å), 2 Zr at 3.11 Å and 4 Ta at 3.44 Å", "Ta": "7 Rh (1 at 2.70, 4 at 2.71 and 2 at 2.82 Å), 2 Ta at 3.11 Å and 4 Zr at 3.44 Å", "Rh1": "3 Zr (1 at 2.64 and 2 at 2.87 Å), 4 Ta at 2.71 Å and 4 Rh (2 at 2.87 and 2 at 3.11 Å)", "Rh2": "3 Ta (1 at 2.70 and 2 at 2.82 Å), 4 Zr at 2.72 Å and 4 Rh (2 at 2.87 and 2 at 3.11 Å)"}, "lowest_mixture_of_other_formulas": [{"formula": "Zr2TaRh5", "space_group": "Pbam", "share_of_atoms": 0.5, "formation_energy_eV_per_atom": -0.807, "structure_is_by_analogy": true}, {"formula": "Ta3Rh", "space_group": "Pm-3n", "share_of_atoms": 0.25, "formation_energy_eV_per_atom": -0.364, "structure_is_by_analogy": true}, {"formula": "ZrRh", "space_group": "Pnma", "share_of_atoms": 0.25, "formation_energy_eV_per_atom": -0.871, "structure_is_from": "the Materials Project"}], "energy_above_that_mixture_meV_per_atom": 61}, "notes_on_the_results": {"notes": ["No lower state came from starting with parallel or opposed spins."]}, "run_times": {"relaxation_and_ground_state": ["The learned potential PET-MAD, first guess at the structure, which DFT may not use (4 atoms): 15 s on 4 vCPUs (AMD EPYC).", "r²SCAN single point, 18 runs: from 8 s (4 atoms, 480 k-points, light settings) to 45 s (8 atoms, 240 k-points, spin-polarised, light settings) on 4 vCPUs (Intel Xeon), summing to 5.6 min.", "r²SCAN relaxation (4 atoms, 560 k-points, 8 steps): 29 s on 4 vCPUs (Intel Xeon).", "r²SCAN relaxation (4 atoms, 3,072 k-points, 6 steps): 18 s on 16 vCPUs (AMD EPYC).", "r²SCAN single point with band energies (4 atoms, 648 k-points, bands at 506 k-points): 24 s on 4 vCPUs (Intel Xeon).", "r²SCAN single point with density of states (4 atoms, 2,058 k-points): 69 s on 4 vCPUs (Intel Xeon).", "r²SCAN+SOC single point with density of states (4 atoms, 2,058 k-points): 37 s on 16 vCPUs (Intel Xeon).", "Together these used 46 vCPU-minutes."]}}